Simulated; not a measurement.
{"material": "amorphous Nb₀.₉Zr₀.₁O₂.₄₅ on monolayer WS₂", "family": "amorphous insulators on monolayer channels", "design": {"channel": "WS2", "host": "Nb", "guest": "Zr", "share": 0.1, "nitrogen": 0}, "what": "band alignment of amorphous Nb₀.₉Zr₀.₁O₂.₄₅ and monolayer WS₂, as the mean of 14 stacks", "method": "A stack is periodic, with one perfect trigonal prismatic sheet of 12 formula units between the two faces of a film of the insulator. The film was melted and quenched alone by the learned potential PET-MAD, with every mass set to 25 u, and four hydrogens on each face, which extra anions balance (two H₂O in an oxide). Restraints kept it within 21 Å, the anions apart, and each hydrogen on an anion near its face. That potential, with D3's dispersion, laid the sheet on the film and set the stack's height. Then r²SCAN+rVV10 relaxed its atoms for up to about eight steps at Γ, and r²SCAN at one other k-point lined up the sheet and the film's middle by the potentials at their atoms. The insulator's edges are medians over 6 cells of the glass alone, which PET-MAD quenched and r²SCAN relaxed. They are from PBE0 with 1/ε∞ of exact exchange, in one snapshot of PET-MAD's zero-point and 300 K vibrations. The sheet is cut from the 2H crystal, as r²SCAN+rVV10 relaxes that. Its edges are the free sheet's in HSE06, each moved as spin–orbit coupling moves r²SCAN's. The code is our DFT code, but for the crystal, the spin–orbit shifts and the glass's ε∞, which are VASP's. VASP is version 6.6.1, in our patched build r9 for the channel, and our patched build r10 for the permittivity. Stacks and cells of the glass are tested by their structures, with limits of our own, and those that fail are left out of the means. A stack fails if its film flew apart in the melt, if its film is polarised, if it holds a molecule of N₂, or if it partly crystallised. A cell of the glass fails for either of the last two reasons, and also counts as partly crystallised if neighbouring cations' bond-order vectors q₆ overlap by over 0.5 on average. One with a bond between two anions is also run in r²SCAN on 2×2×2 k-points, and fails unless it has a gap of at least 0.5 eV there. Any that fail several tests are counted under only one. The method's own check against measurements was made without these tests. A film counts as polarised if its ions' formal charges, such as −2 for O, add up to a dipole of over 15 e Å, or if its potential varies by over 1 eV with depth. That potential is r²SCAN's at the atoms, less the bulk glass's, averaged over each of six layers 3 Å deep, and without the part that the two surfaces share in the median of this design's films. In 2 of the 6 cells of the glass that count, the conduction edge passes over a different number of empty levels in the snapshot than at rest, so its shift with the vibrations is partly a change of level. PET-MAD gives forces in two ways, as the gradient of its energy and by a quicker direct prediction, which needn't agree with it. The glass alone was quenched with the gradient. The stacks, and the glasses in the method's own check against measurements, were quenched with the direct forces. The optical permittivity is from r²SCAN in VASP.", "check_against_measurements": {"summary": "This method failed its check, against 20 barriers for holes by photoemission on MoS₂ and WS₂ of one or more layers. A change of insulator was 1.31 eV off (root mean square), where 0.5 was allowed and predicting no change gives 1.28. The values were 1.0 eV off, and the worst, one each of TiO₂ and ZnO, 2.5 eV. Three changes of channel on silica were 0.95 eV off, against 0.57. Six conduction edges by internal photoemission were from 0.4 eV too low to 1.4 eV too high. These figures are from before hydrogen was tethered to the anions in the melt. The channel's gap, which the barrier for electrons subtracts, is unchecked, as are the density, the permittivity and the bonds.", "properties": {}}, "caveats": ["A stack has a gap if r²SCAN gives it over 0.3 eV at its one k-point. The others are averaged in, and the mean is unsound if they are the majority.", "By our own rule, a cell is partly crystallised if its cations' strongest Bragg peak is over half a perfect crystal's. Glassy ones have 0.15 to 0.4 of it, and some lie between.", "The hybrid's gaps of these glasses can miss those of real films by about 2 eV either way. Silica's is 9.9 eV against a measured 8.9 (Afanas'ev and Stesmans, 2000).", "The quick quench leaves defects in some films, such as molecules of water, or silicon with under four anions."], "caution": "Some of these results are doubtful; see the notes after them.", "percent_of_stacks_with_a_gap": 100.0, "channel_gap_ev": 2.09, "values": {"electron_barrier_ev": -0.074, "hole_barrier_ev": 2.881, "insulator_gap_ev": 4.896, "density_g_cm3": 4.006, "optical_permittivity": 4.202}, "standard_errors_of_sampling": {"electron_barrier_ev": 0.088, "hole_barrier_ev": 0.107, "insulator_gap_ev": 0.07, "density_g_cm3": 0.039, "optical_permittivity": 0.063}, "standard_deviation_between_stacks_ev": 0.284, "with_the_glass_edges_from": {"r2scan": {"electron_barrier_ev": -0.691, "hole_barrier_ev": 2.059}, "hse06": {"electron_barrier_ev": -0.362, "hole_barrier_ev": 2.756}, "dielectric_dependent_pbe0_at_rest": {"electron_barrier_ev": -0.032, "hole_barrier_ev": 3.09}}, "tests_of_the_structures": {"stacks": {"calculated": 16, "passed": 14, "polarised": 2}, "cells_of_the_glass": {"calculated": 6, "passed": 6}}, "estimate_for_four_sheets": {"how": "No such stack was calculated. Four free sheets' edges are placed by the potentials at their outermost sheet's atoms, in the monolayer's line-up. They are from a 6×6 k-mesh, which can widen the gap by about 0.1 eV.", "electron_barrier_ev": -0.039, "hole_barrier_ev": 3.262, "channel_gap_ev": 1.674}, "definitions": "The barrier for holes is the channel's valence edge less the insulator's, and that for electrons is the insulator's conduction edge less the channel's. By our own rule, the glass's valence edge passes over one filled level for every 20 anions, which in oxides usually puts it 0.2 to 0.7 eV under the highest, and with nitrogen can put it further. Its conduction edge passes over up to as many empty levels that are spread over fewer than ten atoms.", "notes_on_the_results": {"caveats": ["The barriers rest on the dipoles of the film's faces, which the potential and the assumed amount of hydrogen set, and the standard errors leave that out. The potential feels no long-range field, and nothing keeps a film unpolarised. So a stack's barriers are for the film's middle, between faces whose own can differ by up to 1 eV in the stacks that count. An insulator that is grown on a sheet may meet it quite differently, and its screening of the sheet's gap isn't included."]}, "run_times": ["r²SCAN and HSE06 on the channel in our DFT code, 2 runs (3 to 12 atoms): 22 to 28 s each on 16 vCPUs (AMD EPYC, Intel Xeon).", "melt and quench of the film with PET-MAD, 16 runs (119 atoms): 1,903 to 3,352 s each on 4 vCPUs (AMD EPYC).", "relaxation of the sheet on the film with PET-MAD and D3, 16 runs (155 atoms): 372 to 665 s each on 4 vCPUs (AMD EPYC, Intel Xeon).", "r²SCAN+rVV10 relaxation of the stack in our DFT code, 16 runs (155 atoms): 57 to 175 s each on 16 vCPUs (AMD EPYC, Intel Xeon).", "melt, quench and vibrations of the glass with PET-MAD, on its energy's gradient, 6 runs (100 atoms): 3,254 to 3,373 s each on 4 vCPUs (AMD EPYC).", "r²SCAN relaxation of the glass in our DFT code, 6 runs (100 atoms): 130 to 1,316 s each on 16 vCPUs (AMD EPYC, Intel Xeon).", "levels of the glass in our DFT code, once with HSE06 and twice with dielectric-dependent PBE0, 6 runs (100 atoms): 239 to 862 s each on 16 vCPUs (AMD EPYC, Intel Xeon)."]}